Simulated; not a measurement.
{"material": "amorphous Hf₀.₇Ti₀.₃O₂ on 4H-SiC", "family": "amorphous insulators on GaN and silicon carbide", "design": {"channel": "4H-SiC", "host": "Hf", "guest": "Ti", "share": 0.3, "nitrogen": 0}, "what": "one periodic stack of amorphous Hf₀.₇Ti₀.₃O₂ and 4H-SiC(0001), with two interfaces", "formula": "Hf21Ti9C120H24O72Si120", "method": "Quenched from the melt with the learned potential PET-MAD, and partly relaxed in r²SCAN with the channel's inner planes held. The barriers use this stack's line-up, HSE06 edges for the channel, and dielectric-dependent PBE0 edges for the vibrating glass. The channel is two mirrored halves, whose backs are capped with hydrogen and face each other across a gap.", "check_against_measurements": {"summary": "Barriers for holes were compared with 18 photoemission values from three groups, mostly of simple oxides on GaN. A change of insulator within one group's values was 0.63 eV off, against 1.03 eV for predicting no change, but among the metal oxides alone it was hardly better than predicting no change. Barriers for electrons failed the same check (1.6 eV off, no better than no change), and oxynitrides, the interface's own dipole and the other properties are unchecked.", "properties": {"barrier for holes": {"bar": "missed, with an error in a change of 0.63 eV, where 0.5 was allowed and predicting no change gives 1.03", "least_change_taken_as_resolved": "0.65 eV"}}, "failed": {"barrier for electrons": "an error in a change of 1.63 eV, against a bar of 0.50 and 1.60 for predicting no change"}}, "caveats": ["The hybrid's gaps of these glasses can miss those of real films by about 2 eV either way. Silica's is 9.9 eV against a measured 8.9 (Afanas'ev and Stesmans, 2000), and MgO's barriers on GaN are 2.3 eV for holes and 0.1 for electrons, against a measured 1.2 and 2.8 (Supardan and colleagues, 2019)."], "caution": "Some of these results are doubtful; see the notes after them.", "against_photoemission": "This very pair wasn't compared. In the check's HfO₂ on 4H-SiC, the insulator's conduction edge over the channel's valence edge is 0.23 eV above one group's measured value, and the barrier for holes is 0.57 eV above one group's measured value. This design may miss by another amount.", "quench_ps": 13.8, "barriers_ev": {"electrons": 0.033, "holes": 2.12}, "r2scan_gap_at_one_k_point_ev": 1.595, "largest_force_left_ev_angstrom": 0.049, "structure_from_learned_potential": {"lattice_angstrom": [[9.228, 5.328, 0.0], [-9.228, 5.328, 0.0], [0.0, 0.0, 43.324]], "sites_fractional": [["Si", 0.9979, 0.4986, 0.6339], ["Si", 0.1656, 0.8347, 0.6327], ["Si", 0.9939, 0.996, 0.6339], ["Si", 0.1635, 0.336, 0.6328], ["Si", 0.3371, 0.6707, 0.6339], ["Si", 0.329, 0.1687, 0.632], ["Si", 0.496, 0.4993, 0.6321], ["Si", 0.6639, 0.8361, 0.6308], ["Si", 0.4939, 0.0031, 0.632], ["Si", 0.6647, 0.3332, 0.6331], ["Si", 0.8308, 0.6679, 0.6307], ["Si", 0.8286, 0.1656, 0.6335], ["C", 0.1668, 0.6668, 0.6197], ["C", 0.3294, 0.0025, 0.6175], ["C", 0.1613, 0.1665, 0.619], ["C", 0.3315, 0.5016, 0.6183], ["C", 0.4976, 0.8375, 0.6177], ["C", 0.498, 0.3336, 0.6182], ["C", 0.6623, 0.6665, 0.6175], ["C", 0.832, 0.0015, 0.6181], ["C", 0.6638, 0.1672, 0.6183], ["C", 0.8316, 0.4997, 0.6184], ["C", 0.9988, 0.8336, 0.6178], ["C", 0.9962, 0.3319, 0.6185], ["Si", 0.1667, 0.6665, 0.5753], ["Si", 0.3327, 0.0005, 0.5742], ["Si", 0.1653, 0.1663, 0.5749], ["Si", 0.3329, 0.5005, 0.5746], ["Si", 0.4992, 0.8341, 0.5743], ["Si", 0.4997, 0.3333, 0.5745], ["Si", 0.6656, 0.6664, 0.5741], ["Si", 0.8335, 0.0007, 0.5746], ["Si", 0.6663, 0.1668, 0.5746], ["Si", 0.8332, 0.4996, 0.5747], ["Si", 0.0001, 0.8337, 0.5744], ["Si", 0.9992, 0.3329, 0.5748], ["C", 0.1667, 0.5, 0.56], ["C", 0.3333, 0.8333, 0.56], ["C", 0.1667, 1.0, 0.56], ["C", 0.3333, 0.3333, 0.56], ["C", 0.5, 0.6667, 0.56], ["C", 0.5, 0.1667, 0.56], ["C", 0.6667, 0.5, 0.56], ["C", 0.8333, 0.8333, 0.56], ["C", 0.6667, 1.0, 0.56], ["C", 0.8333, 0.3333, 0.56], ["C", 0.0, 0.6667, 0.56], ["C", 0.0, 0.1667, 0.56], ["Si", 0.1667, 0.5, 0.5163], ["Si", 0.3333, 0.8333, 0.5163], ["Si", 0.1667, 1.0, 0.5163], ["Si", 0.3333, 0.3333, 0.5163], ["Si", 0.5, 0.6667, 0.5163], ["Si", 0.5, 0.1667, 0.5163], ["Si", 0.6667, 0.5, 0.5163], ["Si", 0.8333, 0.8333, 0.5163], ["Si", 0.6667, 1.0, 0.5163], ["Si", 0.8333, 0.3333, 0.5163], ["Si", 0.0, 0.6667, 0.5163], ["Si", 0.0, 0.1667, 0.5163], ["C", 0.1667, 0.6667, 0.5018], ["C", 0.3333, 0.0, 0.5018], ["C", 0.1667, 0.1667, 0.5018], ["C", 0.3333, 0.5, 0.5018], ["C", 0.5, 0.8333, 0.5018], ["C", 0.5, 0.3333, 0.5018], ["C", 0.6667, 0.6667, 0.5018], ["C", 0.8333, 0.0, 0.5018], ["C", 0.6667, 0.1667, 0.5018], ["C", 0.8333, 0.5, 0.5018], ["C", 0.0, 0.8333, 0.5018], ["C", 0.0, 0.3333, 0.5018], ["Si", 0.1667, 0.6667, 0.4582], ["Si", 0.3333, 0.0, 0.4582], ["Si", 0.1667, 0.1667, 0.4582], ["Si", 0.3333, 0.5, 0.4582], ["Si", 0.5, 0.8333, 0.4582], ["Si", 0.5, 0.3333, 0.4582], ["Si", 0.6667, 0.6667, 0.4582], ["Si", 0.8333, 0.0, 0.4582], ["Si", 0.6667, 0.1667, 0.4582], ["Si", 0.8333, 0.5, 0.4582], ["Si", 0.0, 0.8333, 0.4582], ["Si", 0.0, 0.3333, 0.4582], ["C", 1.0, 0.5, 0.4438], ["C", 0.1667, 0.8333, 0.4438], ["C", 0.0, 0.0, 0.4438], ["C", 0.1667, 0.3333, 0.4438], ["C", 0.3333, 0.6667, 0.4438], ["C", 0.3333, 0.1667, 0.4438], ["C", 0.5, 0.5, 0.4438], ["C", 0.6667, 0.8333, 0.4438], ["C", 0.5, 1.0, 0.4438], ["C", 0.6667, 0.3333, 0.4438], ["C", 0.8333, 0.6667, 0.4438], ["C", 0.8333, 0.1667, 0.4438], ["Si", 1.0, 0.5, 0.4001], ["Si", 0.1667, 0.8333, 0.4001], ["Si", 0.0, 0.0, 0.4001], ["Si", 0.1667, 0.3333, 0.4001], ["Si", 0.3333, 0.6667, 0.4001], ["Si", 0.3333, 0.1667, 0.4001], ["Si", 0.5, 0.5, 0.4001], ["Si", 0.6667, 0.8333, 0.4001], ["Si", 0.5, 1.0, 0.4001], ["Si", 0.6667, 0.3333, 0.4001], ["Si", 0.8333, 0.6667, 0.4001], ["Si", 0.8333, 0.1667, 0.4001], ["C", 0.1667, 0.6667, 0.3855], ["C", 0.3333, 0.0, 0.3855], ["C", 0.1667, 0.1667, 0.3855], ["C", 0.3333, 0.5, 0.3855], ["C", 0.5, 0.8333, 0.3855], ["C", 0.5, 0.3333, 0.3855], ["C", 0.6667, 0.6667, 0.3855], ["C", 0.8333, 0.0, 0.3855], ["C", 0.6667, 0.1667, 0.3855], ["C", 0.8333, 0.5, 0.3855], ["C", 0.0, 0.8333, 0.3855], ["C", 0.0, 0.3333, 0.3855], ["H", 0.1667, 0.6667, 0.3608], ["H", 0.3333, 0.0, 0.3608], ["H", 0.1667, 0.1667, 0.3608], ["H", 0.3333, 0.5, 0.3608], ["H", 0.5, 0.8333, 0.3608], ["H", 0.5, 0.3333, 0.3608], ["H", 0.6667, 0.6667, 0.3608], ["H", 0.8333, 0.0, 0.3608], ["H", 0.6667, 0.1667, 0.3608], ["H", 0.8333, 0.5, 0.3608], ["H", 0.0, 0.8333, 0.3608], ["H", 0.0, 0.3333, 0.3608], ["Si", 0.0007, 0.5025, 1.0], ["Si", 0.1689, 0.8382, 0.9996], ["Si", 0.0011, 0.0031, 1.0], ["Si", 0.1685, 0.3392, 0.9987], ["Si", 0.3374, 0.6692, 0.9997], ["Si", 0.3378, 0.1688, 0.9985], ["Si", 0.5011, 0.5011, 0.9995], ["Si", 0.6716, 0.8394, 0.0], ["Si", 0.4996, 0.001, 0.9995], ["Si", 0.6688, 0.3368, 0.9986], ["Si", 0.8356, 0.6696, 0.0007], ["Si", 0.8394, 0.1714, 0.9995], ["C", 0.1693, 0.6709, 0.0134], ["C", 0.335, 0.0027, 0.0141], ["C", 0.1701, 0.1702, 0.0125], ["C", 0.3353, 0.5024, 0.0142], ["C", 0.5033, 0.8369, 0.0145], ["C", 0.5012, 0.3344, 0.0143], ["C", 0.6682, 0.6699, 0.0137], ["C", 0.8366, 0.004, 0.0147], ["C", 0.6688, 0.1684, 0.0128], ["C", 0.8341, 0.5025, 0.0143], ["C", 0.0025, 0.8369, 0.0146], ["C", 0.0023, 0.3368, 0.0149], ["Si", 0.1672, 0.6675, 0.0576], ["Si", 0.3337, 0.0006, 0.0579], ["Si", 0.1676, 0.1676, 0.0573], ["Si", 0.3334, 0.5002, 0.0578], ["Si", 0.5007, 0.834, 0.058], ["Si", 0.4999, 0.3332, 0.0577], ["Si", 0.6666, 0.667, 0.0578], ["Si", 0.8339, 0.0008, 0.0582], ["Si", 0.6671, 0.167, 0.0573], ["Si", 0.8331, 0.5001, 0.0579], ["Si", 0.0006, 0.834, 0.0582], ["Si", 0.0004, 0.3338, 0.058], ["C", 0.1667, 0.5, 0.0725], ["C", 0.3333, 0.8333, 0.0725], ["C", 0.1667, 1.0, 0.0725], ["C", 0.3333, 0.3333, 0.0725], ["C", 0.5, 0.6667, 0.0725], ["C", 0.5, 0.1667, 0.0725], ["C", 0.6667, 0.5, 0.0725], ["C", 0.8333, 0.8333, 0.0725], ["C", 0.6667, 1.0, 0.0725], ["C", 0.8333, 0.3333, 0.0725], ["C", 0.0, 0.6667, 0.0725], ["C", 0.0, 0.1667, 0.0725], ["Si", 0.1667, 0.5, 0.1162], ["Si", 0.3333, 0.8333, 0.1162], ["Si", 0.1667, 1.0, 0.1162], ["Si", 0.3333, 0.3333, 0.1162], ["Si", 0.5, 0.6667, 0.1162], ["Si", 0.5, 0.1667, 0.1162], ["Si", 0.6667, 0.5, 0.1162], ["Si", 0.8333, 0.8333, 0.1162], ["Si", 0.6667, 1.0, 0.1162], ["Si", 0.8333, 0.3333, 0.1162], ["Si", 0.0, 0.6667, 0.1162], ["Si", 0.0, 0.1667, 0.1162], ["C", 0.1667, 0.6667, 0.1308], ["C", 0.3333, 0.0, 0.1308], ["C", 0.1667, 0.1667, 0.1308], ["C", 0.3333, 0.5, 0.1308], ["C", 0.5, 0.8333, 0.1308], ["C", 0.5, 0.3333, 0.1308], ["C", 0.6667, 0.6667, 0.1308], ["C", 0.8333, 0.0, 0.1308], ["C", 0.6667, 0.1667, 0.1308], ["C", 0.8333, 0.5, 0.1308], ["C", 0.0, 0.8333, 0.1308], ["C", 0.0, 0.3333, 0.1308], ["Si", 0.1667, 0.6667, 0.1744], ["Si", 0.3333, 0.0, 0.1744], ["Si", 0.1667, 0.1667, 0.1744], ["Si", 0.3333, 0.5, 0.1744], ["Si", 0.5, 0.8333, 0.1744], ["Si", 0.5, 0.3333, 0.1744], ["Si", 0.6667, 0.6667, 0.1744], ["Si", 0.8333, 0.0, 0.1744], ["Si", 0.6667, 0.1667, 0.1744], ["Si", 0.8333, 0.5, 0.1744], ["Si", 0.0, 0.8333, 0.1744], ["Si", 0.0, 0.3333, 0.1744], ["C", 1.0, 0.5, 0.1888], ["C", 0.1667, 0.8333, 0.1888], ["C", 0.0, 0.0, 0.1888], ["C", 0.1667, 0.3333, 0.1888], ["C", 0.3333, 0.6667, 0.1888], ["C", 0.3333, 0.1667, 0.1888], ["C", 0.5, 0.5, 0.1888], ["C", 0.6667, 0.8333, 0.1888], ["C", 0.5, 1.0, 0.1888], ["C", 0.6667, 0.3333, 0.1888], ["C", 0.8333, 0.6667, 0.1888], ["C", 0.8333, 0.1667, 0.1888], ["Si", 1.0, 0.5, 0.2325], ["Si", 0.1667, 0.8333, 0.2325], ["Si", 0.0, 0.0, 0.2325], ["Si", 0.1667, 0.3333, 0.2325], ["Si", 0.3333, 0.6667, 0.2325], ["Si", 0.3333, 0.1667, 0.2325], ["Si", 0.5, 0.5, 0.2325], ["Si", 0.6667, 0.8333, 0.2325], ["Si", 0.5, 1.0, 0.2325], ["Si", 0.6667, 0.3333, 0.2325], ["Si", 0.8333, 0.6667, 0.2325], ["Si", 0.8333, 0.1667, 0.2325], ["C", 0.1667, 0.6667, 0.247], ["C", 0.3333, 0.0, 0.247], ["C", 0.1667, 0.1667, 0.247], ["C", 0.3333, 0.5, 0.247], ["C", 0.5, 0.8333, 0.247], ["C", 0.5, 0.3333, 0.247], ["C", 0.6667, 0.6667, 0.247], ["C", 0.8333, 0.0, 0.247], ["C", 0.6667, 0.1667, 0.247], ["C", 0.8333, 0.5, 0.247], ["C", 0.0, 0.8333, 0.247], ["C", 0.0, 0.3333, 0.247], ["H", 0.1667, 0.6667, 0.2717], ["H", 0.3333, 0.0, 0.2717], ["H", 0.1667, 0.1667, 0.2717], ["H", 0.3333, 0.5, 0.2717], ["H", 0.5, 0.8333, 0.2717], ["H", 0.5, 0.3333, 0.2717], ["H", 0.6667, 0.6667, 0.2717], ["H", 0.8333, 0.0, 0.2717], ["H", 0.6667, 0.1667, 0.2717], ["H", 0.8333, 0.5, 0.2717], ["H", 0.0, 0.8333, 0.2717], ["H", 0.0, 0.3333, 0.2717], ["O", 0.0741, 0.3352, 0.8288], ["Ti", 0.3997, 0.5462, 0.7674], ["Ti", 0.9888, 0.8255, 0.9393], ["O", 0.8982, 0.9003, 0.9092], ["Hf", 0.6529, 0.9154, 0.771], ["Hf", 0.8956, 0.1173, 0.8246], ["O", 0.9883, 0.9923, 0.9616], ["Hf", 0.3008, 0.8772, 0.8061], ["O", 0.166, 0.8581, 0.9609], ["O", 0.7433, 0.1362, 0.8485], ["O", 0.2982, 0.7584, 0.8418], ["Hf", 0.2856, 0.0122, 0.7004], ["O", 0.3558, 0.6802, 0.9624], ["O", 0.9685, 0.1917, 0.9077], ["O", 0.003, 0.0324, 0.848], ["O", 0.8137, 0.1615, 0.6714], ["O", 0.2717, 0.5431, 0.796], ["O", 0.6973, 0.3458, 0.8538], ["O", 0.3702, 0.549, 0.725], ["O", 0.6616, 0.3345, 0.6713], ["Ti", 0.167, 0.0815, 0.8191], ["O", 0.5018, 0.4912, 0.9621], ["O", 0.7974, 0.2733, 0.7247], ["O", 0.4803, 0.122, 0.8021], ["O", 0.0884, 0.914, 0.724], ["O", 0.1703, 0.3471, 0.6707], ["O", 0.3702, 0.6848, 0.6712], ["O", 0.4832, 0.7048, 0.8977], ["O", 0.8207, 0.6687, 0.6682], ["Hf", 0.6908, 0.1853, 0.8903], ["O", 0.6591, 0.8384, 0.6683], ["O", 0.5439, 0.5401, 0.8345], ["Hf", 0.7255, 0.6962, 0.8142], ["O", 0.2317, 0.0453, 0.7806], ["O", 0.8521, 0.6869, 0.9626], ["O", 0.5019, 0.16, 0.9087], ["O", 0.5929, 0.9108, 0.7232], ["O", 0.9091, 0.4205, 0.8001], ["Hf", 0.8415, 0.5296, 0.8794], ["O", 0.9772, 0.9738, 0.6712], ["Ti", 0.3009, 0.6836, 0.8812], ["O", 0.0161, 0.5644, 0.8527], ["O", 0.313, 0.5237, 0.8586], ["O", 0.4789, 0.9844, 0.9611], ["O", 0.0479, 0.5202, 0.7382], ["O", 0.4821, 0.0156, 0.6701], ["O", 0.1821, 0.9819, 0.9077], ["O", 0.849, 0.3699, 0.9055], ["O", 0.86, 0.1757, 0.9616], ["O", 0.8549, 0.6816, 0.7859], ["Hf", 0.6911, 0.2549, 0.8119], ["O", 0.1788, 0.8526, 0.67], ["O", 0.6683, 0.3655, 0.7748], ["Ti", 0.3341, 0.0031, 0.9291], ["O", 0.7604, 0.1221, 0.7886], ["O", 0.3562, 0.8554, 0.9078], ["Hf", 0.5025, 0.5364, 0.8803], ["O", 0.5099, 0.3852, 0.7262], ["Ti", 0.2734, 0.4079, 0.8259], ["Hf", 0.8856, 0.8234, 0.7054], ["O", 0.6836, 0.0124, 0.9122], ["Hf", 0.5073, 0.8315, 0.936], ["O", 0.4909, 0.4894, 0.6706], ["Hf", 0.6447, 0.1067, 0.7029], ["Hf", 0.6722, 0.4982, 0.6986], ["O", 0.1624, 0.3498, 0.9613], ["Hf", 0.0202, 0.8816, 0.8739], ["O", 0.5832, 0.6914, 0.776], ["O", 0.8488, 0.6109, 0.7241], ["Hf", 0.513, 0.3501, 0.9339], ["O", 0.679, 0.8578, 0.9618], ["O", 0.1773, 0.9317, 0.8386], ["O", 0.6611, 0.5101, 0.9018], ["O", 0.8437, 0.7069, 0.853], ["O", 0.6595, 0.6854, 0.7124], ["O", 0.119, 0.6925, 0.7912], ["O", 0.3221, 0.1752, 0.6707], ["Ti", 0.5266, 0.7347, 0.6987], ["O", 0.9956, 0.4852, 0.671], ["Ti", 0.8642, 0.0412, 0.9309], ["Hf", 0.9978, 0.3725, 0.708], ["O", 0.9979, 0.4982, 0.9627], ["Hf", 0.0764, 0.0827, 0.7492], ["Ti", 0.0868, 0.537, 0.8186], ["Hf", 0.4508, 0.2313, 0.7633], ["O", 0.4699, 0.0964, 0.7283], ["O", 0.1055, 0.2672, 0.727], ["O", 0.1639, 0.5493, 0.9042], ["O", 0.8652, 0.9503, 0.739], ["O", 0.0431, 0.1215, 0.7922], ["O", 0.9822, 0.7118, 0.9046], ["Hf", 0.9049, 0.5481, 0.7641], ["O", 0.2772, 0.1725, 0.728], ["O", 0.3725, 0.3721, 0.7795], ["O", 0.3803, 0.3634, 0.9022], ["O", 0.3525, 0.164, 0.9597], ["Hf", 0.3126, 0.3516, 0.7035], ["O", 0.4582, 0.8689, 0.7826], ["Hf", 0.038, 0.3851, 0.9324], ["O", 0.6631, 0.3405, 0.9614], ["O", 0.7606, 0.8998, 0.811], ["O", 0.2926, 0.2489, 0.8354]]}, "structure_after_r2scan": {"lattice_angstrom": [[9.228, 5.328, 0.0], [-9.228, 5.328, 0.0], [0.0, 0.0, 43.324]], "sites_fractional": [["Si", 0.998, 0.4978, 0.6338], ["Si", 0.1643, 0.832, 0.6325], ["Si", 0.9934, 0.9936, 0.6342], ["Si", 0.1627, 0.3341, 0.6328], ["Si", 0.3363, 0.6683, 0.6339], ["Si", 0.3284, 0.1667, 0.6319], ["Si", 0.4945, 0.4969, 0.6317], ["Si", 0.6633, 0.8343, 0.631], ["Si", 0.4936, 0.0006, 0.632], ["Si", 0.6639, 0.3308, 0.6326], ["Si", 0.8301, 0.666, 0.6305], ["Si", 0.8291, 0.1648, 0.6339], ["C", 0.1664, 0.6652, 0.6196], ["C", 0.3291, 0.0006, 0.6176], ["C", 0.1607, 0.1648, 0.6192], ["C", 0.3302, 0.4994, 0.6182], ["C", 0.4971, 0.8354, 0.6178], ["C", 0.4974, 0.3317, 0.618], ["C", 0.6615, 0.6651, 0.6176], ["C", 0.8317, 0.0004, 0.6186], ["C", 0.6639, 0.165, 0.6185], ["C", 0.8313, 0.4983, 0.6184], ["C", 0.998, 0.8319, 0.6178], ["C", 0.9957, 0.3307, 0.6187], ["Si", 0.1668, 0.6661, 0.5752], ["Si", 0.3326, 0.0002, 0.5743], ["Si", 0.165, 0.1659, 0.5749], ["Si", 0.3327, 0.5001, 0.5745], ["Si", 0.4991, 0.8337, 0.5744], ["Si", 0.4996, 0.3329, 0.5744], ["Si", 0.6653, 0.6661, 0.5741], ["Si", 0.8335, 0.0006, 0.5747], ["Si", 0.6665, 0.1663, 0.5746], ["Si", 0.8333, 0.4994, 0.5746], ["Si", 1.0, 0.8334, 0.5744], ["Si", 0.999, 0.3325, 0.5749], ["C", 0.1667, 0.5, 0.56], ["C", 0.3333, 0.8333, 0.56], ["C", 0.1667, 1.0, 0.56], ["C", 0.3333, 0.3333, 0.56], ["C", 0.5, 0.6667, 0.56], ["C", 0.5, 0.1667, 0.56], ["C", 0.6667, 0.5, 0.56], ["C", 0.8333, 0.8333, 0.56], ["C", 0.6667, 1.0, 0.56], ["C", 0.8333, 0.3333, 0.56], ["C", 0.0, 0.6667, 0.56], ["C", 0.0, 0.1667, 0.56], ["Si", 0.1667, 0.5, 0.5163], ["Si", 0.3333, 0.8333, 0.5163], ["Si", 0.1667, 1.0, 0.5163], ["Si", 0.3333, 0.3333, 0.5163], ["Si", 0.5, 0.6667, 0.5163], ["Si", 0.5, 0.1667, 0.5163], ["Si", 0.6667, 0.5, 0.5163], ["Si", 0.8333, 0.8333, 0.5163], ["Si", 0.6667, 1.0, 0.5163], ["Si", 0.8333, 0.3333, 0.5163], ["Si", 0.0, 0.6667, 0.5163], ["Si", 0.0, 0.1667, 0.5163], ["C", 0.1667, 0.6667, 0.5018], ["C", 0.3333, 0.0, 0.5018], ["C", 0.1667, 0.1667, 0.5018], ["C", 0.3333, 0.5, 0.5018], ["C", 0.5, 0.8333, 0.5018], ["C", 0.5, 0.3333, 0.5018], ["C", 0.6667, 0.6667, 0.5018], ["C", 0.8333, 0.0, 0.5018], ["C", 0.6667, 0.1667, 0.5018], ["C", 0.8333, 0.5, 0.5018], ["C", 0.0, 0.8333, 0.5018], ["C", 0.0, 0.3333, 0.5018], ["Si", 0.1667, 0.6667, 0.4582], ["Si", 0.3333, 0.0, 0.4582], ["Si", 0.1667, 0.1667, 0.4582], ["Si", 0.3333, 0.5, 0.4582], ["Si", 0.5, 0.8333, 0.4582], ["Si", 0.5, 0.3333, 0.4582], ["Si", 0.6667, 0.6667, 0.4582], ["Si", 0.8333, 0.0, 0.4582], ["Si", 0.6667, 0.1667, 0.4582], ["Si", 0.8333, 0.5, 0.4582], ["Si", 0.0, 0.8333, 0.4582], ["Si", 0.0, 0.3333, 0.4582], ["C", 1.0, 0.5, 0.4438], ["C", 0.1667, 0.8333, 0.4438], ["C", 0.0, 0.0, 0.4438], ["C", 0.1667, 0.3333, 0.4438], ["C", 0.3333, 0.6667, 0.4438], ["C", 0.3333, 0.1667, 0.4438], ["C", 0.5, 0.5, 0.4438], ["C", 0.6667, 0.8333, 0.4438], ["C", 0.5, 1.0, 0.4438], ["C", 0.6667, 0.3333, 0.4438], ["C", 0.8333, 0.6667, 0.4438], ["C", 0.8333, 0.1667, 0.4438], ["Si", 1.0, 0.5, 0.4001], ["Si", 0.1667, 0.8333, 0.4001], ["Si", 0.0, 0.0, 0.4001], ["Si", 0.1667, 0.3333, 0.4001], ["Si", 0.3333, 0.6667, 0.4001], ["Si", 0.3333, 0.1667, 0.4001], ["Si", 0.5, 0.5, 0.4001], ["Si", 0.6667, 0.8333, 0.4001], ["Si", 0.5, 1.0, 0.4001], ["Si", 0.6667, 0.3333, 0.4001], ["Si", 0.8333, 0.6667, 0.4001], ["Si", 0.8333, 0.1667, 0.4001], ["C", 0.1667, 0.6667, 0.3855], ["C", 0.3333, 0.0, 0.3855], ["C", 0.1667, 0.1667, 0.3855], ["C", 0.3333, 0.5, 0.3855], ["C", 0.5, 0.8333, 0.3855], ["C", 0.5, 0.3333, 0.3855], ["C", 0.6667, 0.6667, 0.3855], ["C", 0.8333, 0.0, 0.3855], ["C", 0.6667, 0.1667, 0.3855], ["C", 0.8333, 0.5, 0.3855], ["C", 0.0, 0.8333, 0.3855], ["C", 0.0, 0.3333, 0.3855], ["H", 0.1667, 0.6667, 0.3608], ["H", 0.3333, 0.0, 0.3608], ["H", 0.1667, 0.1667, 0.3608], ["H", 0.3333, 0.5, 0.3608], ["H", 0.5, 0.8333, 0.3608], ["H", 0.5, 0.3333, 0.3608], ["H", 0.6667, 0.6667, 0.3608], ["H", 0.8333, 0.0, 0.3608], ["H", 0.6667, 0.1667, 0.3608], ["H", 0.8333, 0.5, 0.3608], ["H", 0.0, 0.8333, 0.3608], ["H", 0.0, 0.3333, 0.3608], ["Si", 0.0011, 0.4995, 0.0001], ["Si", 0.1693, 0.8354, 0.0003], ["Si", 0.0014, 0.0, 0.0002], ["Si", 0.1695, 0.3368, 0.9991], ["Si", 0.3383, 0.6664, 0.0002], ["Si", 0.3383, 0.166, 0.9989], ["Si", 0.5015, 0.4981, 0.9996], ["Si", 0.6726, 0.8367, 0.0007], ["Si", 0.5001, 0.9982, 0.0001], ["Si", 0.6699, 0.3345, 0.9991], ["Si", 0.8365, 0.6671, 0.001], ["Si", 0.8402, 0.1686, 0.9997], ["C", 0.1698, 0.6682, 0.0135], ["C", 0.3355, 0.0003, 0.0145], ["C", 0.1704, 0.1677, 0.0126], ["C", 0.3363, 0.4999, 0.0145], ["C", 0.5041, 0.8346, 0.0149], ["C", 0.5019, 0.3321, 0.0144], ["C", 0.6687, 0.6672, 0.0138], ["C", 0.8374, 0.0018, 0.015], ["C", 0.6696, 0.1661, 0.0129], ["C", 0.8351, 0.5004, 0.0145], ["C", 0.003, 0.8346, 0.0149], ["C", 0.0028, 0.3345, 0.0151], ["Si", 0.1671, 0.6669, 0.0577], ["Si", 0.3337, 0.0002, 0.0581], ["Si", 0.1676, 0.1671, 0.0573], ["Si", 0.3336, 0.4997, 0.0579], ["Si", 0.5008, 0.8336, 0.0582], ["Si", 0.4999, 0.3327, 0.0578], ["Si", 0.6666, 0.6665, 0.0578], ["Si", 0.8341, 0.0005, 0.0582], ["Si", 0.6672, 0.1665, 0.0574], ["Si", 0.8333, 0.4997, 0.058], ["Si", 0.0006, 0.8336, 0.0583], ["Si", 0.0004, 0.3334, 0.0581], ["C", 0.1667, 0.5, 0.0725], ["C", 0.3333, 0.8333, 0.0725], ["C", 0.1667, 1.0, 0.0725], ["C", 0.3333, 0.3333, 0.0725], ["C", 0.5, 0.6667, 0.0725], ["C", 0.5, 0.1667, 0.0725], ["C", 0.6667, 0.5, 0.0725], ["C", 0.8333, 0.8333, 0.0725], ["C", 0.6667, 1.0, 0.0725], ["C", 0.8333, 0.3333, 0.0725], ["C", 0.0, 0.6667, 0.0725], ["C", 0.0, 0.1667, 0.0725], ["Si", 0.1667, 0.5, 0.1162], ["Si", 0.3333, 0.8333, 0.1162], ["Si", 0.1667, 1.0, 0.1162], ["Si", 0.3333, 0.3333, 0.1162], ["Si", 0.5, 0.6667, 0.1162], ["Si", 0.5, 0.1667, 0.1162], ["Si", 0.6667, 0.5, 0.1162], ["Si", 0.8333, 0.8333, 0.1162], ["Si", 0.6667, 1.0, 0.1162], ["Si", 0.8333, 0.3333, 0.1162], ["Si", 0.0, 0.6667, 0.1162], ["Si", 0.0, 0.1667, 0.1162], ["C", 0.1667, 0.6667, 0.1308], ["C", 0.3333, 0.0, 0.1308], ["C", 0.1667, 0.1667, 0.1308], ["C", 0.3333, 0.5, 0.1308], ["C", 0.5, 0.8333, 0.1308], ["C", 0.5, 0.3333, 0.1308], ["C", 0.6667, 0.6667, 0.1308], ["C", 0.8333, 0.0, 0.1308], ["C", 0.6667, 0.1667, 0.1308], ["C", 0.8333, 0.5, 0.1308], ["C", 0.0, 0.8333, 0.1308], ["C", 0.0, 0.3333, 0.1308], ["Si", 0.1667, 0.6667, 0.1744], ["Si", 0.3333, 0.0, 0.1744], ["Si", 0.1667, 0.1667, 0.1744], ["Si", 0.3333, 0.5, 0.1744], ["Si", 0.5, 0.8333, 0.1744], ["Si", 0.5, 0.3333, 0.1744], ["Si", 0.6667, 0.6667, 0.1744], ["Si", 0.8333, 0.0, 0.1744], ["Si", 0.6667, 0.1667, 0.1744], ["Si", 0.8333, 0.5, 0.1744], ["Si", 0.0, 0.8333, 0.1744], ["Si", 0.0, 0.3333, 0.1744], ["C", 1.0, 0.5, 0.1888], ["C", 0.1667, 0.8333, 0.1888], ["C", 0.0, 0.0, 0.1888], ["C", 0.1667, 0.3333, 0.1888], ["C", 0.3333, 0.6667, 0.1888], ["C", 0.3333, 0.1667, 0.1888], ["C", 0.5, 0.5, 0.1888], ["C", 0.6667, 0.8333, 0.1888], ["C", 0.5, 1.0, 0.1888], ["C", 0.6667, 0.3333, 0.1888], ["C", 0.8333, 0.6667, 0.1888], ["C", 0.8333, 0.1667, 0.1888], ["Si", 1.0, 0.5, 0.2325], ["Si", 0.1667, 0.8333, 0.2325], ["Si", 0.0, 0.0, 0.2325], ["Si", 0.1667, 0.3333, 0.2325], ["Si", 0.3333, 0.6667, 0.2325], ["Si", 0.3333, 0.1667, 0.2325], ["Si", 0.5, 0.5, 0.2325], ["Si", 0.6667, 0.8333, 0.2325], ["Si", 0.5, 1.0, 0.2325], ["Si", 0.6667, 0.3333, 0.2325], ["Si", 0.8333, 0.6667, 0.2325], ["Si", 0.8333, 0.1667, 0.2325], ["C", 0.1667, 0.6667, 0.247], ["C", 0.3333, 0.0, 0.247], ["C", 0.1667, 0.1667, 0.247], ["C", 0.3333, 0.5, 0.247], ["C", 0.5, 0.8333, 0.247], ["C", 0.5, 0.3333, 0.247], ["C", 0.6667, 0.6667, 0.247], ["C", 0.8333, 0.0, 0.247], ["C", 0.6667, 0.1667, 0.247], ["C", 0.8333, 0.5, 0.247], ["C", 0.0, 0.8333, 0.247], ["C", 0.0, 0.3333, 0.247], ["H", 0.1667, 0.6667, 0.2717], ["H", 0.3333, 0.0, 0.2717], ["H", 0.1667, 0.1667, 0.2717], ["H", 0.3333, 0.5, 0.2717], ["H", 0.5, 0.8333, 0.2717], ["H", 0.5, 0.3333, 0.2717], ["H", 0.6667, 0.6667, 0.2717], ["H", 0.8333, 0.0, 0.2717], ["H", 0.6667, 0.1667, 0.2717], ["H", 0.8333, 0.5, 0.2717], ["H", 0.0, 0.8333, 0.2717], ["H", 0.0, 0.3333, 0.2717], ["O", 0.0625, 0.3153, 0.8317], ["Ti", 0.3968, 0.5343, 0.7682], ["Ti", 0.9902, 0.8185, 0.9391], ["O", 0.9003, 0.8908, 0.9092], ["Hf", 0.6591, 0.896, 0.7709], ["Hf", 0.8906, 0.0955, 0.8253], ["O", 0.9886, 0.9855, 0.9618], ["Hf", 0.3186, 0.8666, 0.8095], ["O", 0.167, 0.8543, 0.9616], ["O", 0.7348, 0.1132, 0.8486], ["O", 0.3354, 0.7765, 0.8467], ["Hf", 0.2806, 0.004, 0.6997], ["O", 0.3587, 0.6753, 0.963], ["O", 0.9764, 0.1828, 0.9087], ["O", 0.0045, 0.0203, 0.8485], ["O", 0.8177, 0.1651, 0.6726], ["O", 0.2632, 0.5215, 0.7976], ["O", 0.6981, 0.3294, 0.8539], ["O", 0.3695, 0.5394, 0.7257], ["O", 0.6592, 0.3285, 0.6707], ["Ti", 0.1684, 0.0703, 0.8188], ["O", 0.5024, 0.4851, 0.9622], ["O", 0.7896, 0.2812, 0.7249], ["O", 0.4714, 0.0998, 0.8035], ["O", 0.0853, 0.9055, 0.724], ["O", 0.1663, 0.3431, 0.671], ["O", 0.3683, 0.6793, 0.6714], ["O", 0.485, 0.6927, 0.8997], ["O", 0.8186, 0.6643, 0.668], ["Hf", 0.6865, 0.1732, 0.8902], ["O", 0.6593, 0.8378, 0.6687], ["O", 0.5539, 0.5286, 0.8356], ["Hf", 0.7292, 0.6717, 0.8133], ["O", 0.2292, 0.0443, 0.7793], ["O", 0.8539, 0.6825, 0.9629], ["O", 0.5021, 0.1504, 0.9096], ["O", 0.5933, 0.9068, 0.7233], ["O", 0.8976, 0.3959, 0.799], ["Hf", 0.8461, 0.5183, 0.8794], ["O", 0.9781, 0.9704, 0.6717], ["Ti", 0.3071, 0.6742, 0.8833], ["O", 0.0211, 0.5545, 0.8521], ["O", 0.3152, 0.5135, 0.8596], ["O", 0.4796, 0.9787, 0.9619], ["O", 0.0404, 0.4972, 0.7383], ["O", 0.4824, 0.011, 0.6703], ["O", 0.1808, 0.9684, 0.9082], ["O", 0.8472, 0.3553, 0.9056], ["O", 0.8628, 0.1704, 0.9618], ["O", 0.8393, 0.623, 0.7859], ["Hf", 0.6843, 0.2294, 0.8127], ["O", 0.1742, 0.8454, 0.6698], ["O", 0.6527, 0.3286, 0.774], ["Ti", 0.3344, 0.9935, 0.9302], ["O", 0.7559, 0.1005, 0.7889], ["O", 0.3565, 0.8455, 0.9099], ["Hf", 0.5063, 0.5267, 0.8807], ["O", 0.5079, 0.3705, 0.7251], ["Ti", 0.2571, 0.3899, 0.8282], ["Hf", 0.8852, 0.8142, 0.705], ["O", 0.6863, 0.0053, 0.9125], ["Hf", 0.5104, 0.8256, 0.937], ["O", 0.4868, 0.4846, 0.6704], ["Hf", 0.6399, 0.1021, 0.7031], ["Hf", 0.6637, 0.4907, 0.6969], ["O", 0.1646, 0.3467, 0.9618], ["Hf", 0.0236, 0.8702, 0.8736], ["O", 0.5842, 0.6707, 0.7763], ["O", 0.8395, 0.5978, 0.7231], ["Hf", 0.5152, 0.3434, 0.9346], ["O", 0.6818, 0.8541, 0.9625], ["O", 0.1801, 0.9225, 0.8386], ["O", 0.665, 0.5, 0.9017], ["O", 0.8518, 0.6952, 0.8522], ["O", 0.6557, 0.6798, 0.7122], ["O", 0.1409, 0.6894, 0.7952], ["O", 0.3208, 0.1705, 0.6706], ["Ti", 0.5256, 0.7323, 0.6985], ["O", 0.9962, 0.485, 0.6711], ["Ti", 0.8668, 0.0324, 0.9313], ["Hf", 0.9937, 0.3598, 0.7055], ["O", 0.9975, 0.4916, 0.9629], ["Hf", 0.0735, 0.0747, 0.7494], ["Ti", 0.0739, 0.5197, 0.8161], ["Hf", 0.4394, 0.2123, 0.7628], ["O", 0.463, 0.0825, 0.7281], ["O", 0.1002, 0.2564, 0.7266], ["O", 0.1624, 0.5407, 0.9052], ["O", 0.8614, 0.9364, 0.7401], ["O", 0.042, 0.1138, 0.7926], ["O", 0.9808, 0.6993, 0.9049], ["Hf", 0.863, 0.4847, 0.7583], ["O", 0.2718, 0.1625, 0.7272], ["O", 0.3732, 0.361, 0.7777], ["O", 0.3833, 0.354, 0.9021], ["O", 0.3542, 0.1588, 0.9602], ["Hf", 0.3092, 0.3436, 0.7034], ["O", 0.4655, 0.8477, 0.7836], ["Hf", 0.0361, 0.3755, 0.9332], ["O", 0.6658, 0.3368, 0.9618], ["O", 0.7692, 0.8798, 0.8102], ["O", 0.2933, 0.2386, 0.8349]]}, "definitions": "The barrier for holes is the channel's valence edge less the insulator's, and that for electrons is the insulator's conduction edge less the channel's. By our own rule, the glass's valence edge passes over one filled level for every 20 anions, which in oxides usually puts it 0.2 to 0.7 eV under the highest, and with nitrogen can put it further. Its conduction edge passes over up to as many empty levels that are spread over fewer than ten atoms.", "notes_on_the_results": {"known_limit": "Against 12 measured cases on GaN and SiC, ten of this method's conduction edges were within about 0.8 eV, as often high as low. MgO's was about 3 eV too low, and that of an oxide of Al and Ti 1.5 eV too high. So a change in the barrier for electrons between insulators was no better than predicting none. "}, "run_times": ["r²SCAN and HSE06 on the channel's crystal (8 atoms): 8 s on 16 vCPUs (Intel Xeon).", "melt, quench and vibrations of the glass with PET-MAD, 6 runs (99 atoms): 1,071 to 1,687 s each on 4 vCPUs (AMD EPYC, Intel Xeon).", "r²SCAN relaxation of the glass in the DFT code, 6 runs (99 atoms): 210 to 593 s each on 16 vCPUs (AMD EPYC).", "levels of the glass in the DFT code, once with HSE06 and twice with dielectric-dependent PBE0, 6 runs (99 atoms): 359 to 707 s each on 16 vCPUs (AMD EPYC, Intel Xeon).", "melt and quench of the insulator on the channel with PET-MAD, 10 runs (270 atoms): 765 to 1,961 s each on 16 vCPUs (AMD EPYC, Intel Xeon).", "r²SCAN relaxation of the stack in the DFT code, 10 runs (366 atoms): 201 to 482 s each on 16 vCPUs (AMD EPYC)."]}